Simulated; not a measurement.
{"formula": "SrSi7P10", "space_group": "P1", "property": "point defect", "of": {"defect": "O on P's site", "site": ["P", "1a", 0.5452, 0.1608, 0.9139]}, "method": {"name": "r²SCAN supercell at one k-point, searched from several starting structures in PBEsol, corrected for its size, and set against HSE06's band edges", "program": "VASP 6.6.1, with our DFT code for the band edges and the permittivity, and pydefect 0.10.1 for the correction", "known_error": "Twenty donors' levels were 0.15 eV from measured ones on average, but the seven deeper than 0.1 eV were 0.4 off and the worst 1.4; formation energies were 0.5 eV off for Schottky and Frenkel pairs, nearly all in halides, and a like calculation of neutral oxygen vacancies was 0.8 eV off."}, "notes": ["Only the nearest neighbours are listed, so longer bonds may be left out."], "values": {"host_band_gap_eV": 1.36, "stable_charges": [1, 0], "transition_levels": [{"charges": "+1/0", "above_valence_band_eV": 1.34, "below_conduction_band_eV": 0.02, "kind": "shallow donor"}], "formation_energy_with_fermi_level_at_valence_band_top_eV": {"+1": -0.18, "0": 1.16, "-1": 3.25}, "formation_energy_with_fermi_level_in_mid_gap_eV": 0.5, "growth_for_these_energies": {"favours_the_defect": "most", "chemical_potentials_from_elements_at_0_K_eV": {"O": -4.45, "P": -0.2}, "in_equilibrium_with": ["solid SiP from the Materials Project", "solid Sr₃Si₈P₁₄ (structure by analogy)", "solid SiO₂ from the Materials Project"]}}, "structure": {"cell": {"a": 6.185, "b": 8.095, "c": 8.193, "alpha": 106.77, "beta": 99.14, "gamma": 105.19}, "sites": [["Sr", "1a", -0.0001, 0.0031, 0.0009], ["Si", "1a", 0.0431, 0.8233, 0.4481], ["Si", "1a", 0.2342, 0.5837, 0.0865], ["Si", "1a", 0.4197, 0.2963, 0.7406], ["Si", "1a", 0.4875, 0.6384, 0.5226], ["Si", "1a", 0.5702, 0.0096, 0.363], ["Si", "1a", 0.6662, 0.3803, 0.1713], ["Si", "1a", 0.9501, 0.4617, 0.6196], ["P", "1a", 0.1027, 0.3513, 0.8182], ["P", "1a", 0.2136, 0.7252, 0.6468], ["P", "1a", 0.28, 0.092, 0.4569], ["P", "1a", 0.3508, 0.4269, 0.2509], ["P", "1a", 0.443, 0.8462, 0.081], ["P", "1a", 0.5452, 0.1608, 0.9139], ["P", "1a", 0.6722, 0.5546, 0.7285], ["P", "1a", 0.7579, 0.9046, 0.5586], ["P", "1a", 0.8392, 0.2518, 0.3473], ["P", "1a", 0.9161, 0.6389, 0.1644]], "relaxed_in": "r²SCAN", "starting_structure": "a calculated one from the Open Quantum Materials Database"}, "ground_state": {"method": "r²SCAN", "program": "our DFT code", "energy_above_hull_meV_per_atom": 0, "magnetic_order": "none"}, "notes_on_the_results": {"notes": ["Charges from +1 to −1 were calculated, in a supercell of 54 atoms whose images lie 9.5 Å apart. There, at one mean-value k-point, away from Γ, VASP relaxed eleven defect structures with PBEsol, and then, with r²SCAN, the best at each charge that the defect held. A relaxation stops, often at its first step in the second functional, once it is predicted to gain under 4 meV more in the first or 8 meV in the second, and that gain is counted. One that runs out of steps may have up to 50 meV left. The size correction (after Kumagai and Oba) uses a static permittivity of 14.8 to 19.0 by axis. Of three sites it is on the one that is lowest at a charge of +1, by 1.27 and 1.46 eV in PBEsol. Its other charges were started only there, and on another site its levels may differ. Of the ten sites that P has, only three were calculated.", "Aligned by the mean electrostatic potential, HSE06's valence-band top lies 0.28 eV below r²SCAN's, and its conduction-band bottom 0.08 eV above r²SCAN's, whose gap is 1.00 eV with the supercell's settings. Unless it is said below, a deep level stays put while those edges move, so its depth changes by that edge's shift.", "The level (+1/0) is shallow: no deeper state of its electron was found by a search that began in PBEsol, and a hydrogen-like model with a calculated band mass of 0.38 free-electron masses binds it by roughly 0.019 eV. No negative state was found to be stable in the gap (though the crossing (+1/−1) lies only 0.35 eV inside the conduction band).", "At a charge of +1, it has 2 Si at 1.67 Å, where P had 2 Si at 2.19 Å, and lies 0.9 Å off the site.", "At a charge of −1 it or the atoms near it can rearrange, but the best such structure that was found misses being stable by 0.73 eV where it comes nearest: it has 1 Si at 1.59 Å and 1 Sr at 2.37 Å, where P had 2 Si at 2.19 Å (of which 1 Si is now 2.99 Å away), and lies 1.1 Å off the site.", "O₂ is taken as no richer than at 1000 K and 1 bar, and all else is at 0 K. With the Fermi level less than 0.18 eV above the valence-band top its energy is below zero, so it would form until it had pushed the Fermi level back.", "The remaining notes are on the crystal's structure and ground state.", "At its size, the gap in r²SCAN is typically 20 to 40% too narrow, by our tests, and can be under half the real one."]}, "run_times": {"this_property": ["Our DFT code, r²SCAN single point (18 atoms, 36 k-points): 31 s on 4 vCPUs (AMD EPYC).", "Our DFT code, HSE06 single point with band energies (18 atoms, 45 k-points, bands at 5 k-points): 3.4 min on 32 vCPUs (AMD EPYC).", "Our DFT code, r²SCAN single point with band energies (18 atoms, 60 k-points, bands at 4 k-points): 13 s on 16 vCPUs (AMD EPYC).", "Our DFT code, r²SCAN DFPT Γ-point phonons, permittivity and Born charges with their ground state (18 atoms, 80 k-points, further k-points of its own for the field's response): 3.3 min on 16 vCPUs (AMD EPYC).", "pydefect, finite-size charge corrections, 10 runs: 2 to 3 s each on 4 vCPUs, summing to 27 s.", "Its runs, timed or not, include those on the perfect crystal, and any on an element, but not those behind its hull of competing phases."]}}